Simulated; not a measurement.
{"property": "capture of carriers at a defect's level", "host": "zinc-blende GaSb", "formula": "GaSb", "space_group": "F-43m", "defect": "Ga on a site of Sb", "symbol": "Ga_Sb", "level": "(0/-1)", "series": ["Capture at the levels of Ga_Sb in zinc-blende GaSb", "Capture at the (0/-1) level of Ga_Sb in zinc-blende GaSb, alone and with a neighbouring defect", "Capture at the (0/-1) level of defects on a site of Sb in zinc-blende GaSb", "Capture at the (0/-1) level of Ga on an anion's site, in several hosts"], "method": "Every value is calculated by DFT, and not measured, in our plane-wave PAW DFT code. Each is under its method's name: the screened hybrid HSE06; DD-r²SCAN, which is r²SCAN with a share of 1/ε∞ = 0.072 of unscreened exact exchange; the middle-range hybrid HISS; or plain r²SCAN, whose gap is too narrow. The cell has 216 sites, on r²SCAN's lattice, with one mean-value k-point and smooth cutoffs centred on 300 eV (HSE06 and HISS) and 360 eV (DD-r²SCAN and r²SCAN). The defect's runs and the band edges take large frozen cores for Sb. Each charge's start came from a search of many sites, shapes and spins in r²SCAN and HSE06, on an earlier build. HSE06 relaxed those starts. To find two states that a downhill path joins, one charge's structure is then given the other charge and relaxed. Each method relaxed both states at those spins, and followed each along the line through the minima, with closed shells kept unpolarised. Lower electronic states were searched for at both minima's structures, and not at the other points. The points take a looser SCF tolerance than the default, which moved a test's energy by under 0.2 meV. Where the carrier leaves its orbital on the defect, the difference of the two curves is extended as a straight line. Levels have Kumagai and Oba's correction (Phys. Rev. B 89, 195205), and count from that method's own band edges. The ions beyond the cell are added, as a second vibration that a point charge displaces, to the relaxation energies, Huang–Rhys factors, light, barriers and cross-sections. Cross-sections follow Alkauskas, Yan and Van de Walle (Phys. Rev. B 90, 075202), on each method's anharmonic curves. All take HSE06's electron–phonon coupling with the bands within 26 meV of the edge, uncorrected for the cell's charge, and a point charge's Sommerfeld factor at HSE06's harmonic mean mass. That analysis is by our own code. There is no spin–orbit coupling, dispersion term, vibrational entropy or narrowing of the gap by vibrations.", "lab_check": {"result": "This kind missed most of the marks that were set before it was compared with measurements. Only its levels passed. The figures are HSE06's, mostly for Si, Ge and GaN, and no gate oxide or silicon nitride was checked.", "levels": "Passed in HSE06 and DD-r²SCAN, and missed in the other two. 55 of 57 were found, and missed by 0.13 eV on average (10% of the gap), and by up to 0.67. DD-r²SCAN's missed by 0.13, HISS's by 0.18 and r²SCAN's by 0.28. Differences within a host missed by 0.14 eV, which is 90% of their mean size, though those over 0.2 eV had the right sign in 93% of pairs. The only three in oxides (Ga₂O₃ and ZnO) were all about 0.4 eV too shallow (34 to 71% of their depth). HSE06's gaps of GaN and AlN are 8% too narrow, and the other hybrids' 5 to 16% too wide. Oxides' gaps may be further off.", "relaxation_energies": "Missed. 20 were too large by 0.17 eV on average (53% of the measured mean), as an offset and not a factor, and the other hybrids' were larger still. In GaN about 0.07 eV of that comes from how the measured ones are defined. Changes within a host were good to 28%, and those over 0.1 eV had the right sign in 96% of pairs. Ten phonon energies were 37% too low, largely as they leave out the ions beyond the cell.", "light": "Missed. All 16 energies were too low, by 0.45 eV on average (17%; DD-r²SCAN's missed by 12% and HISS's by 11%) and by up to 1.3 in ZnO, though changes over 0.2 eV within a host all had the right sign. Ten widths in GaN were within 11% on average, but their order was unreliable.", "cross_sections": "Missed badly. 30 of 44 got a value. The 16 that release under three times their relaxation energy were off by a median factor of 10, and by up to 10⁵. The other 14 were off by a median factor of about 6,000, and by up to 10¹⁰ or more, nearly all too low, as were all 7 at attractive centres.", "barriers": "Missed. The cross-sections' own had a value for only 11, which missed by 0.02 eV on average, or as much as their size. Of the 16 classical barriers on the curves, 8 were under 0.1 eV, and the rest were 0.12 to 2.3 eV. So a high barrier or a small cross-section here doesn't show that the real capture is slow."}, "known_error": "A random sample, of 69 levels of 25 defects, was repeated in HSE06 in a cell about twice as large, at one k-point. In gaps over 2 eV the levels moved by 0.3% of the gap on average, the relaxation energies by 1.5% of their mean and the barriers by 5% of theirs. In narrower gaps those were 1.3%, 7% and 27%, the last mostly in a few cases. Cross-sections typically moved under twofold, but at worst by over 10⁵ (in Ge). By the later, fuller set of those repeats, about one in nine distances between the minima, and one in seven Huang–Rhys factors, moved by 10% or more. Searching 26 crossings in all coordinates changed their barriers by about 20% of their mean, and lowered 5 by over 0.1 eV. In a small cell, VASP's HSE06 repeated 172 sums of the two relaxation energies to 0.3% of their mean in the wider gaps, and to 0.5% in the narrower. In one more it ended in another electronic state, and was 55% higher. A barrier that rests on an extended curve is rough. Searching 61 defects again, with three times the random moves, found a lower state at 7 of their 183 stable charges (4%).", "definitions": "Q is the mass-weighted distance along the straight line from the higher charge's minimum (x = 0) to the lower's (x = 1). A charge's relaxation energy is its energy at the other's structure above its own minimum. Its phonon energy is from the cell's curvature along Q about that minimum, and its Huang–Rhys factor counts the phonons in its relaxation. A barrier on the curves is the least classical energy at which the two states meet, with the carrier at its band's edge. Tunnelling or a crossing off the line can make a real activation energy far lower, and a repulsive centre's field adds to it. Marcus's is (released − λ)²/4λ, for the mean relaxation energy λ, where the two are within twofold. A capture is inverted if it releases more than the final charge's relaxation energy. Light's energies are vertical ones, between the level and that band's edge. They're given where they lie in the gap and both charges keep the carrier on the defect, and don't show that it glows. A width is at half height, for a Gaussian. It takes one vibration along the line for all those in the cell, and so is narrower than they would give wherever soft and stiff ones both take part. A cross-section is for direct capture by many phonons alone, into one final structure, and is the coefficient over √(3kT/m), with the density-of-states mass. It leaves out capture through excited or hydrogen-like states, other vibrations, Auger capture and light, so a real one can be far larger. The carrier is taken to be in its band, though many oxides trap holes by themselves. A host's atom between the sites, with an empty site beside it, has sometimes just swung aside by about 1 Å, with its bonds whole. A small v is a vacancy.", "notes_with_values_in_HSE06_unless_they_name_another_method": ["Some of these results are doubtful; see the notes after them."], "band_gap_eV": {"HSE06": 0.76, "DD-r²SCAN": 0.71, "HISS": 1.08, "r²SCAN": 0.42}, "level_above_valence_band_eV": {"HSE06": 0.09, "HISS": 0.19}, "distance_between_the_minima_u½Å": {"HSE06": 1.04, "HISS": 5.88}, "longest_move_of_an_atom_Å": {"HSE06": 0.04, "HISS": 0.55}, "part_of_each_relaxation_energy_from_ions_beyond_the_cell_eV": 0.01, "states": [{"charge": 0, "net_spin_μB": 0, "structure_in_HSE06": "One Ga lies on a 4-fold site of Sb, with 4 Ga at 2.44 to 2.60 Å.", "relaxation_is_a_rough_one_from_an_extended_curve_in": "HISS", "relaxation_energy_eV": {"HSE06": 0.02, "HISS": 0.25}, "phonon_energy_meV": {"HSE06": 11, "HISS": 9}, "Huang_Rhys_factor": {"HSE06": 1.7, "HISS": 26.0}}, {"charge": -1, "net_spin_μB": 1, "structure_in_HSE06": "One Ga lies on a 4-fold site of Sb, with 4 Ga at 2.44 to 2.53 Å.", "relaxation_energy_eV": {"HSE06": 0.03, "HISS": 0.62}, "phonon_energy_meV": {"HSE06": 11, "HISS": 16}, "Huang_Rhys_factor": {"HSE06": 2.1, "HISS": 39.0}}], "electron_capture": {"reaction": "Ga_Sb(0) + e⁻ → Ga_Sb(-1)", "centre": "neutral", "energy_released_eV": {"HSE06": 0.67, "HISS": 0.89}, "barrier_rests_on_an_extended_curve_in": "HSE06 and HISS", "barrier_on_the_curves_eV": {"HSE06": 0.89, "HISS": 0.03}, "Marcus's_barrier_eV": {"HSE06": "over 2.5"}, "emitted_light_eV": {"HSE06": 0.65, "HISS": 0.27}, "its_width_at_0_K_eV": {"HSE06": 0.05, "HISS": 0.2}, "absorbed_light_that_frees_the_carrier_eV": {"HSE06": 0.7}, "doubts_on_the_cross_section": "In HSE06 the capture releases over three times its relaxation energy, where one vibration gives far too little, and other routes usually take over. The coupling along the line is very weak, as it is where symmetry forbids it, so other vibrations, or a band just past the edge, may carry the capture.", "direct_multiphonon_cross_section_at_300_K_cm²": {"HSE06": "under 1e-24"}, "in_HSE06": {"coupling_eV_per_u½Å": 0.0004, "coupling_taken_at": "Ga_Sb(0)", "Sommerfeld_factor_at_300_K": 1.0}}, "hole_capture": {"reaction": "Ga_Sb(-1) + h⁺ → Ga_Sb(0)", "centre": "attractive", "energy_released_eV": {"HSE06": 0.09, "HISS": 0.19}, "barrier_rests_on_an_extended_curve_in": "HSE06 and HISS", "barrier_on_the_curves_eV": {"HSE06": 0.04, "HISS": 0.01}, "Marcus's_barrier_eV": {"HSE06": 0.04}, "emitted_light_eV": {"HSE06": 0.07}, "its_width_at_0_K_eV": {"HSE06": 0.05}, "absorbed_light_that_frees_the_carrier_eV": {"HSE06": 0.12, "HISS": 0.81}, "no_cross_section": "No usable electron–phonon coupling was obtained."}, "agreement_between_methods": {"the_level_lies": {"in the gap's lower half": "HSE06 and HISS"}, "the_lower_barrier_on_the_curves_is": {"the hole's": "HSE06", "neither, within 0.05 eV or both too high": "HISS"}, "the_electron's_capture_is": {"inverted": "HSE06 and HISS"}, "the_hole's_capture_is": {"inverted": "HSE06", "not inverted": "HISS"}, "range_of_λ_among_the_hybrids_as_percent_of_its_mean": 178}, "atoms_in_HSE06": {"orbital_that_takes_the_carrier": "By Löwdin's projections at x = 0.5 and one k-point, which can make like atoms differ, it has 8% on Ga5 (mostly p) and 8% on Ga1 (mostly p), and 30% on the half of the atoms that is furthest from the defect.", "bonds_and_near_distances_that_change_most_Å_from_0_to_-1": ["Ga5–Ga1 2.602 → 2.533", "Sb3–Ga6 2.688 → 2.667", "Sb4–Ga7 2.687 → 2.666", "Ga4–Sb1 2.730 → 2.712", "Sb5–Ga5 2.653 → 2.669", "Ga3–Sb2 2.727 → 2.711"], "columns": "atom | place at x = 0, in Å from the defect's middle | move to x = 1, in Å | moments at x = 0 and 1, in μB | Bader charges likewise", "nearest_atoms": ["Ga1 | 0.00 0.00 0.00 | -0.02 -0.01 -0.03 | 0.00 0.11 | 0.04 0.04", "Ga2 | 1.37 -1.48 1.36 | -0.01 0.01 -0.01 | 0.00 0.01 | 0.29 0.30", "Ga3 | -1.55 1.34 1.35 | 0.03 0.01 0.00 | 0.00 0.02 | 0.29 0.29", "Ga4 | 1.35 1.34 -1.56 | 0.01 0.01 0.04 | 0.00 0.02 | 0.29 0.29", "Ga5 | -1.52 -1.45 -1.53 | 0.02 0.00 0.03 | 0.00 0.11 | 0.33 0.32", "Sb1 | 2.97 2.98 -0.09 | 0.01 0.01 0.00 | 0.00 0.04 | -0.42 -0.44", "Sb2 | -0.09 2.98 2.96 | 0.00 0.01 0.01 | 0.00 0.04 | -0.42 -0.44", "Sb3 | -3.07 -3.05 -0.05 | -0.01 -0.01 -0.01 | 0.00 0.04 | -0.43 -0.44", "Sb4 | -0.04 -3.05 -3.08 | -0.02 -0.01 -0.01 | 0.00 0.04 | -0.43 -0.44", "Sb5 | -3.10 -0.02 -3.11 | 0.01 -0.02 0.01 | 0.00 0.02 | -0.44 -0.45", "Ga6 | -4.63 -4.61 -1.59 | 0.00 -0.01 0.01 | 0.00 0.02 | 0.43 0.44", "Ga7 | -1.58 -4.61 -4.64 | 0.01 0.00 0.00 | 0.00 0.02 | 0.43 0.44"]}, "curves_in_HSE06": {"columns": "x | Q in u½Å | the cell's energy in eV above its own minimum, of Ga_Sb(0) | of Ga_Sb(-1). Brackets mark a point that the curve leaves out, as one charge's electrons are changing their state there or before it, and a dash one that wasn't obtained.", "points": ["-12.30 | -12.78 | 2.597 | –", "-9.19 | -9.55 | 1.412 | (2.263)", "-6.20 | -6.44 | 0.618 | 1.144", "-2.96 | -3.07 | 0.136 | 0.346", "0.00 | 0.00 | 0.000 | 0.022", "0.25 | 0.26 | 0.001 | 0.012", "0.50 | 0.52 | 0.004 | 0.005", "0.75 | 0.78 | 0.009 | 0.001", "1.00 | 1.04 | 0.016 | 0.000", "3.56 | 3.70 | (0.161) | 0.101", "6.91 | 7.17 | – | 0.940", "7.86 | 8.16 | – | 1.413", "9.60 | 9.98 | – | 2.631"]}, "host_crystal": {"primitive_cell_Å": ["3.0663 -3.0663 0.0000", "-3.0662 0.0000 -3.0659", "3.0663 3.0663 0.0000"], "supercell_matrix": [[3, 6, 3], [3, 0, 3], [3, 0, -3]], "nearest_image_Å": 18.4, "means_over_directions_in_HSE06": {"optical_permittivity": 13.98, "static_permittivity": 15.2, "mean_longitudinal_optical_phonon_meV": 29}, "masses_of_one_band_and_valley_in_HSE06": {"electron": {"density_of_states": 0.035, "harmonic_mean": 0.035}, "hole": {"density_of_states": 0.45, "harmonic_mean": 0.082}}}, "notes_on_the_results": {"notes_with_values_in_HSE06_unless_they_name_another_method": ["In the search for starts Ga_Sb(0) had another spin within 0.1 eV, so its spin is undecided.", "In HSE06 the carrier's orbital reaches across much of the cell, so its values may depend on the cell's size.", "In DD-r²SCAN and r²SCAN a carrier spread over the cell on relaxing, so there are no values.", "In HISS an atom ended over 0.25 Å from its start, so the values are for another structure than HSE06's.", "In this host bonds that should be equal can come out slightly unequal. "]}, "run_times": ["HSE06 relaxation and search for lower electronic states in our DFT code, 3 runs (216 atoms): 35 to 40 s each on one H100.", "HSE06 in our DFT code: both charges' relaxations, the points of both curves, and the searches for lower electronic states (216 atoms): 278 s on one H100.", "HSE06 relaxation of the perfect supercell, and band edges in the primitive cell, in our DFT code (216 atoms): 15 s on one H100.", "HSE06 electron–phonon couplings with the band edges in our DFT code (216 atoms): 104 s on one H100.", "DD-r²SCAN in our DFT code: both charges' relaxations, the points of both curves, and the searches for lower electronic states (216 atoms): 389 s on one H100.", "DD-r²SCAN relaxation of the perfect supercell, and band edges in the primitive cell, in our DFT code (216 atoms): 17 s on one H100.", "HISS in our DFT code: both charges' relaxations, the points of both curves, and the searches for lower electronic states (216 atoms): 397 s on one H100.", "HISS relaxation of the perfect supercell, and band edges in the primitive cell, in our DFT code (216 atoms): 46 s on one H100.", "r²SCAN in our DFT code: both charges' relaxations, the points of both curves, and the searches for lower electronic states (216 atoms): 3,147 s on 32 vCPUs (AMD EPYC 9755).", "r²SCAN relaxation of the perfect supercell, and band edges in the primitive cell, in our DFT code (216 atoms): 69 s on 32 vCPUs (AMD EPYC 9755)."]}